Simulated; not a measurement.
{"material": "Zr(0001) on O-ended PtCoO₂(01−11) (delafossite structure)", "family": "metal films on ceramics with which they would react", "design": {"metal": "Zr(0001)", "substrate": "PtCoO2(01-11):O"}, "interface": "Zr(0001) on O-ended PtCoO₂(01−11) (delafossite structure)", "metal_structure": "hcp", "model": "A clean film on a clean face, at 0 K. It is strained to a common cell with at least six of its atoms to a layer, and never to a smaller one or a multiple of that, even where the two lattices match, so it usually meets the face at many different sites. The work of adhesion is the work to part them, or twice the metal's surface energy if that is less. The contact angle follows from it by the Young–Dupré equation.", "method": "r²SCAN+rVV10 with PAW at 450 eV, in the DFT code. The learned potential PET-MAD searched for the face's reconstruction and the film's placing, and DFT relaxed the lowest that it found, with the ceramic's lower half held and the film's outer layers rigid. There is no dipole correction. Each material's crystal and surface energy, and an insulator's band edges, were calculated once beforehand, and aren't among this design's timed runs.", "check_against_measurements": {"summary": "This method failed its check. On 45 pairs that would react, changes in the work of adhesion were 1.3 J/m² from those of liquid drops, mostly read at second hand, where 0.45 was allowed and predicting none gives 0.94. Under half of the large changes had the right sign. The drops' works were divided by 0.78, for temperature. A real drop lies on the products of its reaction, while this film lies on the unreacted crystal. The angle was not scored, and the height and any barrier are unchecked.", "properties": {}}, "known_limit": "There is no Hubbard U, and no spin unless the metal is a magnet, so the oxide's metal ions at the cut face may be poorly described.", "warnings": ["This face's ending names its highest atoms, or an ionic crystal's highest cation, which needn't make up its whole outer plane."], "work_of_adhesion_J_per_m2": 3.9, "work_to_part_J_per_m2": 4.87, "work_to_part_before_sides_relax_J_per_m2": 5.81, "work_to_part_by_PET_MAD_J_per_m2": 4.5, "given_back_as_sides_relax_J_per_m2": {"film": 0.38, "ceramic": 0.57}, "contact_angle_degrees": 0, "metal_surface_energy_J_per_m2": 1.95, "ceramic_surface_energy_mean_of_both_faces_J_per_m2": 2.37, "first_layer_above_highest_ceramic_atom_angstrom": 1.07, "first_layer_to_nearest_ceramic_atom": {"Zr–Co": {"least_angstrom": 2.41, "mean_angstrom": 3.11, "film_atoms": 11, "film_atoms_near_the_least": 4, "near_means_within_angstrom": 0.35}, "Zr–O": {"least_angstrom": 2.06, "mean_angstrom": 2.48, "film_atoms": 11, "film_atoms_near_the_least": 6, "near_means_within_angstrom": 0.35}, "Zr–Pt": {"least_angstrom": 2.63, "mean_angstrom": 3.01, "film_atoms": 11, "film_atoms_near_the_least": 7, "near_means_within_angstrom": 0.35}}, "in_the_top_angstrom_of_a_cell_of_the_bare_face": "3 O, 1 Pt and 1 Co", "area_angstrom2": 100.8, "film_principal_strains": [0.0464, -0.0327], "angle_as_laid_between_film_shortest_in_plane_bond_and_face_shortest_repeat_degrees": 29.0, "k_mesh": [5, 2, 1], "crystals": ["PtCoO₂ is indexed in R-3m, with a = 2.811 Å, c = 17.763 Å, as DFT relaxed it. It started from the Materials Project's entry mp-19210, which PET-MAD relaxed first."], "structure_relaxed_by_PET_MAD": {"cell_angstrom": [[0.439, -5.606, 0.0], [17.765, 2.803, 0.0], [0.0, 0.0, 28.585]], "elements": ["Co", "Co", "O", "O", "Pt", "Pt", "O", "O", "Co", "Co", "O", "O", "Pt", "Pt", "O", "O", "Co", "Co", "O", "O", "Pt", "Pt", "O", "O", "Co", "Co", "O", "O", "Pt", "Pt", "O", "O", "Co", "Co", "O", "O", "Pt", "Pt", "O", "O", "Co", "Co", "O", "O", "Pt", "Pt", "O", "O", "Co", "Co", "O", "O", "Pt", "Pt", "O", "O", "Co", "Co", "O", "O", "Pt", "Pt", "O", "O", "Co", "Co", "O", "O", "Pt", "Pt", "O", "O", "Co", "Co", "O", "O", "Pt", "Pt", "O", "O", "Co", "Co", "O", "O", "Pt", "Pt", "O", "O", "Zr", "Zr", "Zr", "Zr", "Zr", "Zr", "Zr", "Zr", "Zr", "Zr", "Zr", "Zr", "Zr", "Zr", "Zr", "Zr", "Zr", "Zr", "Zr", "Zr", "Zr", "Zr", "Zr", "Zr", "Zr", "Zr", "Zr", "Zr", "Zr", "Zr", "Zr", "Zr", "Zr", "Zr", "Zr", "Zr", "Zr", "Zr", "Zr", "Zr", "Zr", "Zr", "Zr", "Zr"], "positions_angstrom": [[9.431, -3.489, 5.5], [9.211, -0.686, 5.5], [14.099, 1.105, 5.539], [14.318, -1.698, 5.539], [12.17, 0.954, 5.855], [12.39, -1.849, 5.855], [10.164, 0.798, 6.032], [10.384, -2.005, 6.032], [15.411, -3.022, 6.208], [15.191, -0.22, 6.208], [2.602, -4.026, 6.358], [2.383, -1.223, 6.358], [0.674, -4.178, 6.679], [0.455, -1.375, 6.679], [16.217, 1.271, 6.847], [16.437, -1.532, 6.847], [3.262, 0.256, 7.014], [3.482, -2.547, 7.014], [8.669, -3.55, 7.162], [8.45, -0.747, 7.162], [6.712, -3.704, 7.443], [6.492, -0.901, 7.443], [4.732, -3.859, 7.647], [4.512, -1.056, 7.647], [9.426, 0.739, 7.807], [9.646, -2.063, 7.807], [14.764, -3.073, 7.95], [14.544, -0.27, 7.95], [12.799, -3.226, 8.217], [12.579, -0.424, 8.217], [10.829, -3.38, 8.471], [10.61, -0.578, 8.471], [15.505, 1.216, 8.6], [15.725, -1.587, 8.6], [2.624, 0.206, 8.758], [2.844, -2.597, 8.758], [0.658, 0.052, 9.023], [0.878, -2.751, 9.023], [16.894, -2.905, 9.287], [16.674, -0.103, 9.287], [4.023, -3.915, 9.418], [3.803, -1.112, 9.418], [8.696, 0.682, 9.549], [8.916, -2.121, 9.549], [6.727, 0.527, 9.82], [6.947, -2.275, 9.82], [4.751, 0.377, 10.128], [4.972, -2.437, 10.128], [10.102, -3.437, 10.239], [9.874, -0.637, 10.244], [14.755, 1.159, 10.345], [14.971, -1.643, 10.339], [12.779, 1.008, 10.601], [12.991, -1.795, 10.594], [10.83, 0.851, 10.887], [11.044, -1.953, 10.918], [16.148, -2.957, 11.001], [15.934, -0.166, 11.001], [3.312, -3.983, 11.198], [3.09, -1.182, 11.184], [1.314, -4.136, 11.356], [1.093, -1.33, 11.354], [16.895, 1.326, 11.625], [17.123, -1.478, 11.634], [4.036, 0.319, 11.909], [4.263, -2.522, 11.91], [9.371, -3.507, 12.016], [9.117, -0.697, 12.06], [7.418, -3.632, 12.256], [7.144, -0.827, 12.382], [5.479, -3.82, 12.705], [5.192, -1.011, 12.566], [10.018, 0.776, 12.777], [10.219, -2.033, 12.804], [15.334, -3.01, 12.75], [15.129, -0.242, 12.759], [13.364, -3.121, 13.093], [13.154, -0.342, 13.077], [11.367, -3.335, 13.635], [11.178, -0.509, 13.466], [15.996, 1.247, 13.424], [16.26, -1.555, 13.501], [3.276, 0.145, 13.671], [3.482, -2.55, 13.684], [1.236, 0.015, 13.773], [1.449, -2.685, 13.758], [17.415, -2.904, 14.201], [17.202, -0.028, 14.209], [18.425, -7.027, 15.711], [16.659, -4.277, 15.841], [21.681, -6.844, 15.16], [20.033, -4.152, 16.068], [24.457, -1.181, 14.796], [23.057, -3.966, 14.62], [27.674, -1.357, 15.178], [26.42, -4.212, 14.851], [31.175, -1.564, 15.44], [29.71, -4.396, 15.194], [32.822, -4.281, 15.369], [18.241, -3.353, 18.198], [16.836, -6.256, 18.092], [22.021, -3.024, 17.853], [20.346, -6.288, 18.077], [25.062, -3.218, 17.551], [23.435, -5.753, 17.518], [28.14, -3.325, 17.73], [26.658, -5.992, 17.708], [31.366, -3.37, 17.893], [29.451, -0.536, 17.881], [32.654, -0.496, 18.016], [18.389, -7.04, 20.516], [16.535, -4.238, 20.516], [21.659, -7.04, 20.516], [19.805, -4.238, 20.516], [24.49, -1.435, 20.516], [23.074, -4.238, 20.516], [27.76, -1.435, 20.516], [26.344, -4.238, 20.516], [31.03, -1.435, 20.516], [29.614, -4.238, 20.516], [32.884, -4.238, 20.516], [18.096, -3.303, 23.085], [16.681, -6.106, 23.085], [21.366, -3.303, 23.085], [19.951, -6.106, 23.085], [24.636, -3.303, 23.085], [23.221, -6.106, 23.085], [27.906, -3.303, 23.085], [26.491, -6.106, 23.085], [31.176, -3.303, 23.085], [29.321, -0.501, 23.085], [32.591, -0.501, 23.085]]}, "structure_relaxed_by_DFT": {"cell_angstrom": [[0.439, -5.606, 0.0], [17.765, 2.803, 0.0], [0.0, 0.0, 28.585]], "elements": ["Co", "Co", "O", "O", "Pt", "Pt", "O", "O", "Co", "Co", "O", "O", "Pt", "Pt", "O", "O", "Co", "Co", "O", "O", "Pt", "Pt", "O", "O", "Co", "Co", "O", "O", "Pt", "Pt", "O", "O", "Co", "Co", "O", "O", "Pt", "Pt", "O", "O", "Co", "Co", "O", "O", "Pt", "Pt", "O", "O", "Co", "Co", "O", "O", "Pt", "Pt", "O", "O", "Co", "Co", "O", "O", "Pt", "Pt", "O", "O", "Co", "Co", "O", "O", "Pt", "Pt", "O", "O", "Co", "Co", "O", "O", "Pt", "Pt", "O", "O", "Co", "Co", "O", "O", "Pt", "Pt", "O", "O", "Zr", "Zr", "Zr", "Zr", "Zr", "Zr", "Zr", "Zr", "Zr", "Zr", "Zr", "Zr", "Zr", "Zr", "Zr", "Zr", "Zr", "Zr", "Zr", "Zr", "Zr", "Zr", "Zr", "Zr", "Zr", "Zr", "Zr", "Zr", "Zr", "Zr", "Zr", "Zr", "Zr", "Zr", "Zr", "Zr", "Zr", "Zr", "Zr", "Zr", "Zr", "Zr", "Zr", "Zr"], "positions_angstrom": [[9.431, -3.489, 5.5], [9.211, -0.686, 5.5], [14.099, 1.105, 5.539], [14.318, -1.698, 5.539], [12.17, 0.954, 5.855], [12.39, -1.849, 5.855], [10.164, 0.798, 6.032], [10.384, -2.005, 6.032], [15.411, -3.022, 6.208], [15.191, -0.22, 6.208], [2.602, -4.026, 6.358], [2.383, -1.223, 6.358], [0.674, -4.178, 6.679], [0.455, -1.375, 6.679], [16.217, 1.271, 6.847], [16.437, -1.532, 6.847], [3.262, 0.256, 7.014], [3.482, -2.547, 7.014], [8.669, -3.55, 7.162], [8.45, -0.747, 7.162], [6.712, -3.704, 7.443], [6.492, -0.901, 7.443], [4.732, -3.859, 7.647], [4.512, -1.056, 7.647], [9.426, 0.739, 7.807], [9.646, -2.063, 7.807], [14.764, -3.073, 7.95], [14.544, -0.27, 7.95], [12.799, -3.226, 8.217], [12.579, -0.424, 8.217], [10.829, -3.38, 8.471], [10.61, -0.578, 8.471], [15.505, 1.216, 8.6], [15.725, -1.587, 8.6], [2.624, 0.206, 8.758], [2.844, -2.597, 8.758], [0.658, 0.052, 9.023], [0.878, -2.751, 9.023], [16.894, -2.905, 9.287], [16.674, -0.103, 9.287], [4.023, -3.915, 9.418], [3.803, -1.112, 9.418], [8.696, 0.682, 9.549], [8.916, -2.121, 9.549], [6.727, 0.527, 9.82], [6.947, -2.275, 9.82], [4.757, 0.375, 10.127], [4.976, -2.436, 10.134], [10.103, -3.442, 10.245], [9.877, -0.637, 10.25], [14.749, 1.154, 10.336], [14.963, -1.649, 10.327], [12.77, 1.005, 10.586], [12.98, -1.8, 10.576], [10.829, 0.851, 10.891], [11.037, -1.956, 10.905], [16.142, -2.962, 10.994], [15.926, -0.172, 10.994], [3.312, -3.984, 11.192], [3.087, -1.184, 11.18], [1.309, -4.141, 11.335], [1.084, -1.337, 11.342], [16.885, 1.32, 11.622], [17.116, -1.483, 11.61], [4.03, 0.314, 11.91], [4.255, -2.521, 11.922], [9.378, -3.516, 12.006], [9.126, -0.713, 12.028], [7.415, -3.64, 12.234], [7.134, -0.839, 12.286], [5.464, -3.823, 12.684], [5.186, -1.014, 12.58], [9.984, 0.75, 12.819], [10.217, -2.055, 12.818], [15.321, -3.02, 12.706], [15.114, -0.263, 12.712], [13.348, -3.148, 13.052], [13.136, -0.366, 13.023], [11.367, -3.352, 13.638], [11.174, -0.531, 13.463], [15.934, 1.225, 13.415], [16.208, -1.574, 13.501], [3.247, 0.15, 13.636], [3.454, -2.581, 13.681], [1.204, 0.006, 13.711], [1.404, -2.688, 13.69], [17.39, -2.919, 14.173], [17.16, -0.038, 14.188], [18.409, -7.036, 15.672], [16.647, -4.264, 15.81], [21.644, -6.881, 15.196], [19.956, -4.181, 15.954], [24.44, -1.157, 14.776], [22.991, -3.959, 14.675], [27.639, -1.385, 15.164], [26.432, -4.173, 14.715], [31.215, -1.555, 15.389], [29.694, -4.42, 15.19], [32.816, -4.246, 15.326], [18.239, -3.313, 18.149], [16.872, -6.247, 18.055], [21.97, -3.173, 17.794], [20.392, -6.304, 18.021], [25.038, -3.171, 17.418], [23.522, -5.848, 17.501], [28.165, -3.317, 17.697], [26.676, -5.934, 17.633], [31.384, -3.32, 17.835], [29.448, -0.482, 17.833], [32.622, -0.415, 17.972], [18.391, -7.0, 20.471], [16.536, -4.198, 20.471], [21.661, -7.0, 20.471], [19.806, -4.198, 20.471], [24.491, -1.395, 20.471], [23.076, -4.198, 20.471], [27.761, -1.395, 20.471], [26.346, -4.198, 20.471], [31.031, -1.395, 20.471], [29.616, -4.198, 20.471], [32.886, -4.198, 20.471], [18.098, -3.263, 23.04], [16.683, -6.066, 23.04], [21.368, -3.263, 23.04], [19.953, -6.066, 23.04], [24.638, -3.263, 23.04], [23.222, -6.066, 23.04], [27.908, -3.263, 23.04], [26.492, -6.066, 23.04], [31.178, -3.263, 23.04], [29.323, -0.46, 23.04], [32.593, -0.46, 23.04]]}, "work_of_adhesion_is_capped": "The calculated work to part is larger than the metal's own work of cohesion, so the work of adhesion is the latter. The work to part is the interface's, and a margin of under about 0.1 J/m² doesn't settle which would break first.", "notes_on_the_results": {"warnings": ["By PET-MAD's energies of known phases, these two would react, by 1.49 eV an atom. This is their contact before any new phase has grown."]}, "run_times": ["search of a film's placings with PET-MAD (132 atoms): 64 s on 16 vCPUs (Intel Xeon).", "r²SCAN+rVV10 relaxation of a slab, 5 runs (44 to 132 atoms): 62 to 1,033 s each on 16 vCPUs (Intel Xeon)."]}